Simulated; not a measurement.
{"formula": "Hg2In2ThI6", "space_group": "C2/m", "property": "electric field gradients and quadrupole couplings", "method": {"name": "r²SCAN+rVV10", "program": "dft", "known_error": "These runs use's own PAW data, which differ from the ground state's."}, "notes": ["The gradients are for atoms at rest. Vzz is the tensor's principal value of largest size. A coupling is the size of eQVzz/h, for the isotope's tabulated quadrupole moment Q (Stone, IAEA, INDC(NDS)-0833, 2021). A site's number counts its element's sites in the structure's order.", "Spin–orbit coupling is left out, which can move the gradients at and beside Hg, In, Th and I. In our tests it moved some heavy elements' by next to nothing, and Bi's in Bi₂Se₃ by over half.", "We haven't compared a gradient at Hg and Th with measurement, so the known error doesn't cover it.", "The remaining notes are on the crystal's structure and ground state.", "The gap of a halide in r²SCAN+rVV10 is typically 25 to 35% too narrow, by our tests.", "With spin–orbit coupling a gap in r²SCAN+rVV10 is usually too narrow, so it needn't be nearer the real one than the gap without."], "caution": "Some of these results are doubtful; see the notes after them.", "values": {"sites": {"Hg": {"Vzz_1e21_V_per_m2": -3.13, "asymmetry": 0.87, "Vzz_axis": "along b", "isotope": "201Hg", "quadrupole_coupling_size_MHz": 29.3, "highest_NQR_line_MHz": 16.4}, "In": {"Vzz_1e21_V_per_m2": 4.14, "asymmetry": 0.83, "isotope": "115In", "quadrupole_coupling_size_MHz": 77.3, "highest_NQR_line_MHz": 12.1}, "Th": {"Vzz_1e21_V_per_m2": -5.59, "asymmetry": 0.68, "isotope": "229Th", "quadrupole_coupling_size_MHz": 420, "highest_NQR_line_MHz": 117}, "I1": {"Vzz_1e21_V_per_m2": -8.51, "asymmetry": 0.83, "isotope": "127I", "quadrupole_coupling_size_MHz": 142, "highest_NQR_line_MHz": 38.5}, "I2": {"Vzz_1e21_V_per_m2": -8.52, "asymmetry": 0.38, "isotope": "127I", "quadrupole_coupling_size_MHz": 142, "highest_NQR_line_MHz": 41.4}}}, "structure": {"cell": {"a": 7.643, "b": 16.268, "c": 8.764, "beta": 119.4}, "sites": [["Hg", "4g", 0, 0.1782, 0], ["In", "4h", 0, 0.3281, 0.5], ["Th", "2c", 0, 0, 0.5], ["I", "4i", 0.2247, 0, 0.2881], ["I", "8j", 0.2748, 0.1354, 0.741]], "relaxed_in": "r²SCAN+rVV10", "starting_structure": "a calculated one from the Alexandria database"}, "ground_state": {"method": "r²SCAN+rVV10", "program": "dft", "energy_above_hull_meV_per_atom": 98, "magnetic_order": "none"}, "notes_on_the_results": {"notes": ["Where the asymmetry is near 1, Vzz's sign and axis say little.", "The remaining notes are on the crystal's structure and ground state.", "The crystal's relaxation moved far from the starting structure.", "The crystal's strongest bonds, judged by their lengths, formed layers before its relaxation, and now form a three-dimensional network."]}, "run_times": {"this_property": ["r²SCAN+rVV10 single point with electric field gradients (11 atoms, 90 k-points): 69 s on 4 vCPUs (Intel Xeon)."]}}